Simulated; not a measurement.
{"formula": "NdOCl", "space_group": "P4/nmm", "property": "point defect", "of": {"defect": "Tb on Nd's site"}, "method": {"name": "HSE06 supercell at one k-point, with the atoms held where r²SCAN left them after a search in PBEsol, and corrected for its size, with the 4f electrons of Tb held in the core, as many as Tb³⁺ has", "program": "VASP 6.6.1, with our DFT code for the band gap and the permittivities, and pydefect 0.10.1 for the correction", "known_error": "This sort of defect wasn't checked systematically, but donors' levels deeper than 0.1 eV were 0.3 eV from measured ones on average, and anion vacancies' 0.5 eV; any level at which the 4f shell of Tb gains or loses an electron is missing, and so is any charge that needs one."}, "notes": ["Charges from +4 to −2 were calculated, in a supercell of 48 atoms whose images lie 10.6 Å apart. There, at one mean-value k-point, away from Γ, VASP relaxed 20 defect structures with PBEsol, and then, with r²SCAN, the best at each charge that the defect held. A relaxation stops, often at its first step in the second functional, once it is predicted to gain under 4 meV more in the first or 8 meV in the second, and that gain is counted. One that runs out of steps may have up to 50 meV left. The size correction (after Kumagai and Oba) uses a static permittivity of 10.1 to 15.4 by axis.", "An electron that might trap itself beside it wasn't sought.", "The remaining notes are on the crystal's structure and ground state.", "Nd is calculated as trivalent, with its 4f electrons held in the core, so their moment and levels are left out. Its PAW file is pslibrary's, regenerated with an added f projector that was set by agreement with VASP.", "The gap in r²SCAN is usually too narrow, but the 4f levels that are left out, above all Pr's and Tb's, can really lie inside a wide gap, and make the real one narrower still."], "caution": "Some of these results are doubtful; see the notes after them.", "structure": {"origin_choice": 2, "cell": {"a": 4.051, "c": 6.805}, "sites": [["Nd", "2c", 0.25, 0.25, 0.1739], ["O", "2a", 0.75, 0.25, 0], ["Cl", "2c", 0.25, 0.25, 0.6284]], "relaxed_in": "r²SCAN", "starting_structure": "a measured one from the Crystallography Open Database"}, "values": {"stable_charges": null, "transition_levels": null}, "ground_state": {"method": "r²SCAN", "program": "our DFT code", "energy_above_hull_meV_per_atom": 0, "magnetic_order_without_4f_moments": "none"}, "notes_on_the_results": {"notes": ["VASP then ran HSE06 on four of the defect's structures and on the perfect cell, with the atoms held. Those are the states that were stable in r²SCAN or might become so, and the hybrid hasn't tested any other charge. The valence-band top is the perfect cell's highest level, moved by r²SCAN's step from its k-point to the true top, and the gap of 6.1 eV is HSE06's by our DFT code. The 4f electrons of Nd are held in the core, so any band edge, level or trapping that they would bring is left out.", "Its levels in HSE06 aren't settled, since the study in r²SCAN, with self-interaction taken out, traps a hole on it, and the hybrid binds it less than that study does, and by under 0.6 eV if at all, on a structure from that study.", "Counting from the valence-band top, the study from r²SCAN's energies, in the same gap, has (+3/+2) at 0.36 eV; (+2/+1) unsettled at 0.41 eV; (+1/0) at 0.61 eV. That study's energy at a charge of +1 isn't plain r²SCAN's, whose self-interaction tends to spread a carrier. The trapped hole's energy is taken from its orbital, as calculated in the same structure without that carrier. Not all of that study's levels are settled.", "These further numbers aren't settled. By HSE06's own states, at +3, +2, +1 and 0, (+3/+2) lies 0.09 eV above the valence-band top, the metastable (+1/0) lies 0.21 eV above the valence-band top and (+2/0) lies 0.55 eV above the valence-band top."]}, "run_times": {"this_property": ["Our DFT code, r²SCAN single point (6 atoms, 96 k-points): 6 s on 4 vCPUs (AMD EPYC).", "Our DFT code, HSE06 single point with band energies (6 atoms, 75 k-points, bands at 5 k-points): 35 s on 16 vCPUs (AMD EPYC).", "Our DFT code, r²SCAN single point with band energies (6 atoms, 245 k-points, bands at 4 k-points): 8 s on 4 vCPUs (AMD EPYC).", "Our DFT code, r²SCAN DFPT Γ-point phonons, permittivity and Born charges with their ground state (6 atoms, 96 k-points, 384-point k-mesh for the field's response in a reduced basis, 864-point k-mesh for the sum of the electric susceptibility): 1.7 min on 4 vCPUs (Intel Xeon 6975P-C).", "pydefect, finite-size charge corrections, 28 runs: 2 to 3 s each on 4 vCPUs, summing to 58 s.", "Its runs, timed or not, include those on the perfect crystal, and the semilocal search for the defect's structures."]}}